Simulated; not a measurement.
{"material": "amorphous SrTiO₃ on AlGaAs₂", "family": "amorphous insulators on silicon, germanium and other cubic channels", "design": {"channel": "AlGaAs2", "host": "Sr", "guest": "Ti", "share": 0.5, "nitrogen": 0}, "what": "one periodic stack of amorphous SrTiO₃ and AlGaAs₂(001), with two interfaces", "formula": "Al24Ga24Sr26Ti26As40O90", "method": "A stack is periodic, with two abrupt interfaces on AlGaAs₂(001), and has no native oxide, interlayer, hydrogen or fixed charge. Both of the channel's faces end in Al and Ga. The insulator has just enough extra anions to take the electrons of the faces' cut bonds. The channel is an unstrained, ordered cell of eight atoms, and not a random alloy. The insulator was melted and quenched between the faces by the learned potential PET-MAD, with every mass set to 25 u, under restraints that keep the channel whole, its back bonds free of anions, the anions apart and the film unpolarised. Then r²SCAN relaxed it for up to about eight steps at one k-point, with the channel's inner planes held, and lined up the two sides by the potentials at their atoms. The insulator's edges are medians over 6 cells of the glass alone, which PET-MAD quenched and r²SCAN relaxed. They are from PBE0 with 1/ε∞ of exact exchange, in one snapshot of PET-MAD's zero-point and 300 K vibrations. The channel's edges are HSE06's at r²SCAN's lattice, with the valence edge raised as spin–orbit coupling raises r²SCAN's. The code is our DFT code, but for the channel's lattice and spin–orbit shift and the glass's ε∞, which are VASP's.", "check_against_measurements": {"summary": "This method failed its check, against internal photoemission from one group on 12 channels and photoemission from seven groups on silicon. Between channels, a change in the insulator's conduction edge over the channel's valence edge was 0.68 eV off (root mean square), where 0.5 was allowed and predicting no change gives 0.70. A change of insulator was 0.69 eV off for electrons, against 0.64, and 0.87 for holes, against 0.92. Without silica, both were about twice as far off as predicting no change. Against internal photoemission, the conduction edges of insulators other than silica lay 0.5 eV too low on silicon, on average, and 0.5 eV too high on germanium. Barriers for holes were 0.7 eV too high on average, and Al₂O₃'s and HfO₂'s on silicon 0.9 to 2.3 eV too high. Nine of the alloy channels weren't compared, SiGe among them. The channel's gap, which the barrier for electrons subtracts, is unchecked, as are the density, the permittivity and the bonds.", "properties": {}}, "caveats": ["The potential feels no long-range field, and it sets where the ions near the interface end up, and so the interface's dipole. Melting eight pairs again in r²SCAN moved their mean barriers by up to 0.7 eV, and the standard errors leave that out.", "A stack has a gap if r²SCAN gives it over 0.3 eV at its one k-point. The others are averaged in, and the mean is unsound if they are the majority.", "By our own rule, a cell is partly crystallised if its cations' strongest Bragg peak is over half a perfect crystal's. Glassy ones have 0.15 to 0.4 of it, and some lie between.", "The hybrid's gaps of these glasses can miss those of real films by about 2 eV either way. Silica's is 9.9 eV against a measured 8.9 (Afanas'ev and Stesmans, 2000)."], "this_stack": {"electron_barrier_ev": 0.827, "hole_barrier_ev": 3.185, "r2scan_gap_at_one_k_point_ev": 1.628}, "mean_of_all_stacks": {"electron_barrier_ev": 1.017, "hole_barrier_ev": 2.995, "percent_with_a_gap": 100.0}, "partly_crystallised": false, "strongest_bragg_peak_of_the_cations": 0.201, "mean_atom_of_the_channel_faces": {"bonds_to_insulator_anions": 2.0, "bonds_to_insulator_cations": 0.0, "bonds_along_the_face": 0.0, "share_with_under_four_bonds": 0.0}, "largest_force_left_ev_angstrom": 0.035, "quench_ps": 13.8, "structure_from_learned_potential": {"lattice_angstrom": [[11.347, 0.0, 0.0], [0.0, 11.347, 0.0], [0.0, 0.0, 33.492]], "sites_fractional": [["Al", 0.0163, 0.0192, 0.4234], ["Ga", 0.2306, 0.2219, 0.4209], ["Al", 0.9847, 0.4856, 0.4301], ["Ga", 0.2711, 0.7885, 0.4274], ["Al", 0.4751, 0.0071, 0.4255], ["Ga", 0.7707, 0.2734, 0.4185], ["Al", 0.5144, 0.5341, 0.4237], ["Ga", 0.7401, 0.7312, 0.4185], ["As", 0.1267, 0.3805, 0.3857], ["As", 0.3733, 0.1278, 0.3776], ["As", 0.1216, 0.8751, 0.3824], ["As", 0.3709, 0.6388, 0.3836], ["As", 0.6179, 0.3794, 0.3826], ["As", 0.8819, 0.1302, 0.3788], ["As", 0.6249, 0.887, 0.384], ["As", 0.8831, 0.6186, 0.3804], ["Al", 0.0062, 0.2571, 0.3387], ["Ga", 0.2473, 0.9975, 0.3383], ["Al", 0.001, 0.7493, 0.3391], ["Ga", 0.2513, 0.504, 0.3412], ["Al", 0.5023, 0.2531, 0.3384], ["Ga", 0.7522, 0.0033, 0.339], ["Al", 0.5018, 0.7551, 0.3401], ["Ga", 0.7497, 0.4995, 0.3391], ["As", 0.1246, 0.125, 0.2965], ["As", 0.3754, 0.375, 0.2965], ["As", 0.1246, 0.625, 0.2965], ["As", 0.3754, 0.875, 0.2965], ["As", 0.6246, 0.125, 0.2965], ["As", 0.8754, 0.375, 0.2965], ["As", 0.6246, 0.625, 0.2965], ["As", 0.8754, 0.875, 0.2965], ["Al", 0.0, 0.0, 0.2541], ["Ga", 0.25, 0.25, 0.2541], ["Al", 0.0, 0.5, 0.2541], ["Ga", 0.25, 0.75, 0.2541], ["Al", 0.5, 0.0, 0.2541], ["Ga", 0.75, 0.25, 0.2541], ["Al", 0.5, 0.5, 0.2541], ["Ga", 0.75, 0.75, 0.2541], ["As", 0.1246, 0.375, 0.2118], ["As", 0.3754, 0.125, 0.2118], ["As", 0.1246, 0.875, 0.2118], ["As", 0.3754, 0.625, 0.2118], ["As", 0.6246, 0.375, 0.2118], ["As", 0.8754, 0.125, 0.2118], ["As", 0.6246, 0.875, 0.2118], ["As", 0.8754, 0.625, 0.2118], ["Al", 0.0, 0.25, 0.1694], ["Ga", 0.25, 0.0, 0.1694], ["Al", 0.0, 0.75, 0.1694], ["Ga", 0.25, 0.5, 0.1694], ["Al", 0.5, 0.25, 0.1694], ["Ga", 0.75, 0.0, 0.1694], ["Al", 0.5, 0.75, 0.1694], ["Ga", 0.75, 0.5, 0.1694], ["As", 0.1246, 0.125, 0.1271], ["As", 0.3754, 0.375, 0.1271], ["As", 0.1246, 0.625, 0.1271], ["As", 0.3754, 0.875, 0.1271], ["As", 0.6246, 0.125, 0.1271], ["As", 0.8754, 0.375, 0.1271], ["As", 0.6246, 0.625, 0.1271], ["As", 0.8754, 0.875, 0.1271], ["Al", 0.9941, 0.0058, 0.0854], ["Ga", 0.2496, 0.253, 0.0829], ["Al", 0.0029, 0.4966, 0.0846], ["Ga", 0.2529, 0.7467, 0.0847], ["Al", 0.4984, 0.0048, 0.0842], ["Ga", 0.748, 0.2491, 0.0826], ["Al", 0.4968, 0.5013, 0.0842], ["Ga", 0.7517, 0.75, 0.0865], ["As", 0.1275, 0.3824, 0.0388], ["As", 0.3764, 0.1283, 0.04], ["As", 0.1181, 0.873, 0.0471], ["As", 0.3806, 0.6311, 0.0399], ["As", 0.6101, 0.3681, 0.0403], ["As", 0.8773, 0.128, 0.0378], ["As", 0.6342, 0.8845, 0.0469], ["As", 0.8697, 0.6165, 0.0471], ["Al", 0.0338, 0.2285, 0.9972], ["Ga", 0.226, 0.0083, 0.0069], ["Al", 0.9719, 0.7664, 0.0091], ["Ga", 0.2709, 0.4955, 0.996], ["Al", 0.4606, 0.2794, 0.9927], ["Ga", 0.7724, 0.9703, 0.9979], ["Al", 0.541, 0.7406, 0.0048], ["Ga", 0.7241, 0.5136, 0.004], ["O", 0.7853, 0.8108, 0.7686], ["O", 0.2916, 0.0207, 0.7602], ["Ti", 0.017, 0.3206, 0.7485], ["O", 0.5589, 0.568, 0.5444], ["O", 0.2624, 0.1729, 0.5571], ["O", 0.6722, 0.1045, 0.5367], ["Sr", 0.076, 0.604, 0.7185], ["Sr", 0.6898, 0.3396, 0.733], ["Ti", 0.0978, 0.6865, 0.6247], ["O", 0.6825, 0.8872, 0.6944], ["O", 0.03, 0.8831, 0.8157], ["O", 0.109, 0.1859, 0.7533], ["O", 0.0022, 0.5612, 0.4745], ["Sr", 0.7315, 0.9647, 0.4705], ["Ti", 0.9616, 0.8436, 0.7685], ["O", 0.4006, 0.7564, 0.8999], ["O", 0.8298, 0.5481, 0.5529], ["Sr", 0.3512, 0.4713, 0.893], ["O", 0.8596, 0.8418, 0.9868], ["Sr", 0.2535, 0.1443, 0.923], ["O", 0.8979, 0.8396, 0.8975], ["O", 0.4305, 0.4538, 0.8084], ["Sr", 0.7849, 0.2067, 0.831], ["O", 0.3614, 0.3793, 0.9725], ["O", 0.7733, 0.5398, 0.8139], ["Ti", 0.7262, 0.1333, 0.6645], ["O", 0.7861, 0.4632, 0.9573], ["O", 0.2726, 0.9442, 0.9575], ["Ti", 0.2602, 0.457, 0.7931], ["O", 0.3463, 0.8789, 0.6938], ["Ti", 0.2542, 0.8756, 0.7371], ["O", 0.6657, 0.8094, 0.8984], ["O", 0.5938, 0.9686, 0.7678], ["O", 0.1368, 0.1254, 0.9833], ["O", 0.0904, 0.8412, 0.7302], ["O", 0.708, 0.9867, 0.8451], ["Sr", 0.9567, 0.205, 0.4875], ["O", 0.1163, 0.8507, 0.6318], ["Sr", 0.4845, 0.0499, 0.7076], ["O", 0.6199, 0.3449, 0.8074], ["Ti", 0.1548, 0.9471, 0.5883], ["O", 0.7031, 0.1146, 0.7196], ["Sr", 0.036, 0.027, 0.6818], ["O", 0.9627, 0.6326, 0.6463], ["Sr", 0.4593, 0.1961, 0.5961], ["O", 0.1539, 0.0198, 0.8724], ["Ti", 0.6976, 0.6024, 0.576], ["O", 0.9509, 0.1897, 0.5606], ["O", 0.2662, 0.5036, 0.7422], ["Ti", 0.5265, 0.175, 0.8961], ["Sr", 0.0979, 0.2019, 0.8336], ["O", 0.0896, 0.3537, 0.6073], ["O", 0.1184, 0.3088, 0.5237], ["O", 0.4522, 0.4955, 0.4693], ["O", 0.224, 0.5619, 0.8326], ["O", 0.9543, 0.6754, 0.7742], ["Ti", 0.57, 0.9769, 0.8203], ["O", 0.4679, 0.268, 0.5276], ["O", 0.5145, 0.1243, 0.8317], ["Sr", 0.4422, 0.6256, 0.7292], ["Sr", 0.3642, 0.7795, 0.633], ["O", 0.9152, 0.0445, 0.8724], ["Sr", 0.9884, 0.5433, 0.8319], ["O", 0.6372, 0.6411, 0.9847], ["O", 0.5328, 0.0795, 0.4673], ["O", 0.2944, 0.2001, 0.6991], ["Sr", 0.7521, 0.2559, 0.9542], ["O", 0.301, 0.2383, 0.4703], ["Ti", 0.7352, 0.9533, 0.7369], ["Ti", 0.0174, 0.3709, 0.909], ["Ti", 0.5013, 0.4367, 0.5163], ["O", 0.9404, 0.9835, 0.4665], ["Sr", 0.8957, 0.4188, 0.6404], ["Sr", 0.2637, 0.0014, 0.4983], ["Ti", 0.4036, 0.8938, 0.9332], ["O", 0.1224, 0.0907, 0.614], ["O", 0.1616, 0.3228, 0.8947], ["O", 0.4501, 0.0242, 0.9047], ["Sr", 0.7515, 0.7128, 0.6611], ["O", 0.3003, 0.9, 0.5715], ["O", 0.0547, 0.9358, 0.5479], ["Ti", 0.097, 0.222, 0.5776], ["O", 0.2347, 0.5717, 0.9465], ["Sr", 0.2456, 0.394, 0.6643], ["Ti", 0.6091, 0.1957, 0.4997], ["Ti", 0.605, 0.5104, 0.8165], ["Ti", 0.1106, 0.6543, 0.9259], ["Sr", 0.2715, 0.7809, 0.8368], ["O", 0.139, 0.6581, 0.5728], ["O", 0.6939, 0.5213, 0.6249], ["O", 0.0884, 0.4133, 0.787], ["O", 0.8548, 0.0549, 0.645], ["Ti", 0.5421, 0.4855, 0.6499], ["O", 0.2132, 0.7726, 0.4785], ["O", 0.6318, 0.6214, 0.4348], ["O", 0.5831, 0.0987, 0.6436], ["O", 0.5229, 0.2154, 0.9505], ["O", 0.8804, 0.3759, 0.4428], ["O", 0.6421, 0.3683, 0.5009], ["Ti", 0.5446, 0.7427, 0.8745], ["O", 0.0121, 0.5394, 0.9047], ["O", 0.6037, 0.6155, 0.7759], ["Sr", 0.3179, 0.663, 0.527], ["O", 0.6753, 0.2101, 0.8898], ["O", 0.7898, 0.578, 0.7215], ["Ti", 0.2794, 0.1811, 0.7507], ["O", 0.0289, 0.3948, 0.7005], ["O", 0.4965, 0.8336, 0.8324], ["O", 0.4261, 0.2825, 0.8731], ["O", 0.7485, 0.2886, 0.6639], ["O", 0.1226, 0.1153, 0.4428], ["O", 0.3745, 0.9073, 0.4436], ["O", 0.743, 0.1859, 0.4646], ["O", 0.0296, 0.6957, 0.9677], ["O", 0.9396, 0.3296, 0.8652], ["Ti", 0.0306, 0.9213, 0.8702], ["O", 0.5005, 0.6401, 0.6563], ["Ti", 0.4605, 0.2783, 0.8105], ["Sr", 0.038, 0.4944, 0.5433], ["O", 0.7519, 0.02, 0.9443], ["O", 0.5621, 0.5826, 0.8645], ["Sr", 0.7699, 0.5386, 0.483], ["O", 0.3271, 0.4474, 0.5329], ["O", 0.1205, 0.7735, 0.8884], ["O", 0.8765, 0.289, 0.7681], ["O", 0.435, 0.3913, 0.6255], ["O", 0.2815, 0.284, 0.8013], ["O", 0.4976, 0.8468, 0.9707], ["Sr", 0.0015, 0.7823, 0.4913], ["Sr", 0.8053, 0.6724, 0.937], ["O", 0.7178, 0.7507, 0.5895], ["O", 0.7975, 0.7638, 0.469], ["O", 0.9736, 0.283, 0.9528], ["Sr", 0.8445, 0.0144, 0.5763], ["O", 0.2109, 0.6257, 0.6565], ["O", 0.9029, 0.9754, 0.7405], ["Ti", 0.7876, 0.9536, 0.8955], ["Ti", 0.778, 0.643, 0.7684], ["Ti", 0.2829, 0.2952, 0.5196], ["O", 0.3034, 0.759, 0.7663], ["O", 0.5349, 0.4463, 0.7007], ["O", 0.4521, 0.2168, 0.7604]]}, "structure_after_r2scan": {"lattice_angstrom": [[11.347, 0.0, 0.0], [0.0, 11.347, 0.0], [0.0, 0.0, 33.492]], "sites_fractional": [["Al", 0.0182, 0.0166, 0.4219], ["Ga", 0.2316, 0.2188, 0.4207], ["Al", 0.985, 0.4794, 0.4296], ["Ga", 0.2713, 0.7843, 0.4246], ["Al", 0.4772, 0.0001, 0.4234], ["Ga", 0.7696, 0.2702, 0.4186], ["Al", 0.5112, 0.5304, 0.4247], ["Ga", 0.737, 0.725, 0.4184], ["As", 0.1282, 0.3775, 0.3855], ["As", 0.3732, 0.1252, 0.3773], ["As", 0.1218, 0.873, 0.3809], ["As", 0.3711, 0.6344, 0.3828], ["As", 0.6155, 0.3762, 0.3833], ["As", 0.8811, 0.1285, 0.3786], ["As", 0.6263, 0.8824, 0.383], ["As", 0.8824, 0.6154, 0.3807], ["Al", 0.0057, 0.256, 0.3387], ["Ga", 0.2472, 0.9972, 0.3376], ["Al", 0.9989, 0.747, 0.3387], ["Ga", 0.2508, 0.5023, 0.3404], ["Al", 0.5011, 0.2515, 0.3382], ["Ga", 0.7521, 0.0022, 0.3385], ["Al", 0.5006, 0.7526, 0.3397], ["Ga", 0.7473, 0.4969, 0.3394], ["As", 0.1246, 0.125, 0.2965], ["As", 0.3754, 0.375, 0.2965], ["As", 0.1246, 0.625, 0.2965], ["As", 0.3754, 0.875, 0.2965], ["As", 0.6246, 0.125, 0.2965], ["As", 0.8754, 0.375, 0.2965], ["As", 0.6246, 0.625, 0.2965], ["As", 0.8754, 0.875, 0.2965], ["Al", 0.0, 0.0, 0.2541], ["Ga", 0.25, 0.25, 0.2541], ["Al", 0.0, 0.5, 0.2541], ["Ga", 0.25, 0.75, 0.2541], ["Al", 0.5, 0.0, 0.2541], ["Ga", 0.75, 0.25, 0.2541], ["Al", 0.5, 0.5, 0.2541], ["Ga", 0.75, 0.75, 0.2541], ["As", 0.1246, 0.375, 0.2118], ["As", 0.3754, 0.125, 0.2118], ["As", 0.1246, 0.875, 0.2118], ["As", 0.3754, 0.625, 0.2118], ["As", 0.6246, 0.375, 0.2118], ["As", 0.8754, 0.125, 0.2118], ["As", 0.6246, 0.875, 0.2118], ["As", 0.8754, 0.625, 0.2118], ["Al", 0.0, 0.25, 0.1694], ["Ga", 0.25, 0.0, 0.1694], ["Al", 0.0, 0.75, 0.1694], ["Ga", 0.25, 0.5, 0.1694], ["Al", 0.5, 0.25, 0.1694], ["Ga", 0.75, 0.0, 0.1694], ["Al", 0.5, 0.75, 0.1694], ["Ga", 0.75, 0.5, 0.1694], ["As", 0.1246, 0.125, 0.1271], ["As", 0.3754, 0.375, 0.1271], ["As", 0.1246, 0.625, 0.1271], ["As", 0.3754, 0.875, 0.1271], ["As", 0.6246, 0.125, 0.1271], ["As", 0.8754, 0.375, 0.1271], ["As", 0.6246, 0.625, 0.1271], ["As", 0.8754, 0.875, 0.1271], ["Al", 0.9956, 0.0033, 0.0852], ["Ga", 0.2507, 0.2514, 0.0831], ["Al", 0.0029, 0.4961, 0.0843], ["Ga", 0.2541, 0.7451, 0.0853], ["Al", 0.5002, 0.0027, 0.0841], ["Ga", 0.749, 0.2476, 0.083], ["Al", 0.4977, 0.4999, 0.0838], ["Ga", 0.7532, 0.7481, 0.0866], ["As", 0.1277, 0.3791, 0.0386], ["As", 0.3762, 0.1246, 0.0398], ["As", 0.1177, 0.8672, 0.0471], ["As", 0.381, 0.6302, 0.0398], ["As", 0.6094, 0.3628, 0.0401], ["As", 0.8763, 0.125, 0.0379], ["As", 0.6353, 0.8812, 0.0463], ["As", 0.8667, 0.6122, 0.046], ["Al", 0.0337, 0.2231, 0.9979], ["Ga", 0.2257, 0.0029, 0.0075], ["Al", 0.9718, 0.7615, 0.0088], ["Ga", 0.2729, 0.491, 0.9969], ["Al", 0.4609, 0.2738, 0.9925], ["Ga", 0.7733, 0.966, 0.997], ["Al", 0.5419, 0.7369, 0.0043], ["Ga", 0.7206, 0.5079, 0.0027], ["O", 0.7911, 0.7942, 0.773], ["O", 0.3011, 0.9969, 0.7586], ["Ti", 0.0211, 0.2942, 0.7483], ["O", 0.5705, 0.5442, 0.5455], ["O", 0.2713, 0.1543, 0.5565], ["O", 0.6686, 0.099, 0.5361], ["Sr", 0.0694, 0.5742, 0.7188], ["Sr", 0.6896, 0.3041, 0.7324], ["Ti", 0.0973, 0.6554, 0.6255], ["O", 0.6767, 0.8489, 0.6979], ["O", 0.037, 0.8742, 0.8148], ["O", 0.1164, 0.1639, 0.7561], ["O", 0.0053, 0.5512, 0.4748], ["Sr", 0.7338, 0.9597, 0.4682], ["Ti", 0.9678, 0.8245, 0.7688], ["O", 0.4028, 0.7449, 0.9005], ["O", 0.8359, 0.5076, 0.5536], ["Sr", 0.3544, 0.4587, 0.896], ["O", 0.8609, 0.8381, 0.9862], ["Sr", 0.2568, 0.1356, 0.925], ["O", 0.9021, 0.8304, 0.897], ["O", 0.4359, 0.4402, 0.8034], ["Sr", 0.7905, 0.1967, 0.8321], ["O", 0.3635, 0.3761, 0.9724], ["O", 0.7768, 0.5223, 0.8142], ["Ti", 0.7288, 0.1013, 0.6628], ["O", 0.7823, 0.4572, 0.9559], ["O", 0.2731, 0.9365, 0.9583], ["Ti", 0.2645, 0.4397, 0.7915], ["O", 0.3491, 0.8489, 0.6927], ["Ti", 0.2598, 0.8508, 0.7367], ["O", 0.6689, 0.7987, 0.8973], ["O", 0.5979, 0.9533, 0.7688], ["O", 0.1374, 0.1207, 0.984], ["O", 0.0967, 0.8182, 0.7301], ["O", 0.7118, 0.9796, 0.8447], ["Sr", 0.9563, 0.1959, 0.487], ["O", 0.1157, 0.8194, 0.6328], ["Sr", 0.4869, 0.0205, 0.707], ["O", 0.6236, 0.3293, 0.8065], ["Ti", 0.1436, 0.9056, 0.5857], ["O", 0.7056, 0.0831, 0.7173], ["Sr", 0.0387, 0.9916, 0.6783], ["O", 0.962, 0.5991, 0.6461], ["Sr", 0.472, 0.1734, 0.5935], ["O", 0.1566, 0.0092, 0.8739], ["Ti", 0.7079, 0.57, 0.5771], ["O", 0.9573, 0.1598, 0.5591], ["O", 0.2677, 0.4852, 0.7404], ["Ti", 0.5265, 0.1657, 0.8951], ["Sr", 0.1057, 0.188, 0.8348], ["O", 0.0951, 0.3204, 0.6079], ["O", 0.1218, 0.2865, 0.5241], ["O", 0.4436, 0.508, 0.471], ["O", 0.228, 0.5429, 0.8315], ["O", 0.9619, 0.6593, 0.7759], ["Ti", 0.5726, 0.9645, 0.821], ["O", 0.4713, 0.2604, 0.5276], ["O", 0.5148, 0.1114, 0.8319], ["Sr", 0.4464, 0.6046, 0.7285], ["Sr", 0.3582, 0.7491, 0.6313], ["O", 0.9192, 0.0346, 0.8711], ["Sr", 0.9933, 0.524, 0.8318], ["O", 0.6343, 0.6353, 0.9832], ["O", 0.5328, 0.0713, 0.4659], ["O", 0.2969, 0.1768, 0.6991], ["Sr", 0.7513, 0.2504, 0.9538], ["O", 0.3059, 0.2347, 0.4696], ["Ti", 0.7369, 0.9238, 0.7376], ["Ti", 0.0217, 0.3608, 0.9095], ["Ti", 0.4986, 0.4285, 0.5146], ["O", 0.9435, 0.9777, 0.4651], ["Sr", 0.9004, 0.385, 0.6384], ["Sr", 0.2668, 0.9899, 0.4954], ["Ti", 0.4026, 0.8851, 0.9332], ["O", 0.1246, 0.0524, 0.6093], ["O", 0.1669, 0.3137, 0.8961], ["O", 0.4488, 0.014, 0.904], ["Sr", 0.7558, 0.6843, 0.6617], ["O", 0.2875, 0.8644, 0.566], ["O", 0.0296, 0.8915, 0.5499], ["Ti", 0.1037, 0.1936, 0.576], ["O", 0.2363, 0.5668, 0.947], ["Sr", 0.2482, 0.368, 0.6636], ["Ti", 0.6075, 0.1879, 0.4976], ["Ti", 0.6076, 0.4956, 0.8152], ["Ti", 0.1115, 0.6457, 0.9261], ["Sr", 0.276, 0.7621, 0.8366], ["O", 0.1445, 0.6325, 0.5744], ["O", 0.6989, 0.492, 0.6263], ["O", 0.0895, 0.3961, 0.7847], ["O", 0.8546, 0.0186, 0.6432], ["Ti", 0.5453, 0.4606, 0.6498], ["O", 0.2114, 0.7706, 0.4757], ["O", 0.6321, 0.6135, 0.4348], ["O", 0.585, 0.067, 0.6423], ["O", 0.5177, 0.2085, 0.9494], ["O", 0.8801, 0.3712, 0.443], ["O", 0.6306, 0.362, 0.4922], ["Ti", 0.5466, 0.7299, 0.8749], ["O", 0.0156, 0.5285, 0.9047], ["O", 0.6112, 0.6008, 0.7745], ["Sr", 0.3113, 0.6533, 0.5223], ["O", 0.675, 0.2026, 0.8894], ["O", 0.8054, 0.5624, 0.7227], ["Ti", 0.2866, 0.1586, 0.7507], ["O", 0.0328, 0.3626, 0.6994], ["O", 0.4987, 0.8209, 0.833], ["O", 0.4301, 0.2753, 0.871], ["O", 0.7529, 0.2563, 0.6625], ["O", 0.1246, 0.1112, 0.4423], ["O", 0.3769, 0.9001, 0.4414], ["O", 0.7446, 0.1789, 0.4643], ["O", 0.0283, 0.6888, 0.9673], ["O", 0.9473, 0.3174, 0.865], ["Ti", 0.0344, 0.91, 0.8698], ["O", 0.4971, 0.6128, 0.6545], ["Ti", 0.4643, 0.2645, 0.8095], ["Sr", 0.0458, 0.4746, 0.5416], ["O", 0.7559, 0.0145, 0.9428], ["O", 0.5606, 0.5701, 0.8625], ["Sr", 0.7698, 0.5303, 0.4831], ["O", 0.3247, 0.435, 0.5329], ["O", 0.1239, 0.7616, 0.8875], ["O", 0.8789, 0.2631, 0.7672], ["O", 0.4404, 0.3614, 0.6267], ["O", 0.2871, 0.2683, 0.8003], ["O", 0.5012, 0.844, 0.9699], ["Sr", 0.9995, 0.7727, 0.4866], ["Sr", 0.8079, 0.6659, 0.9372], ["O", 0.7312, 0.7176, 0.5899], ["O", 0.7931, 0.7579, 0.4691], ["O", 0.9732, 0.2763, 0.9532], ["Sr", 0.8414, 0.9892, 0.5736], ["O", 0.2094, 0.5968, 0.6576], ["O", 0.9047, 0.9445, 0.7359], ["Ti", 0.7926, 0.9455, 0.8948], ["Ti", 0.7833, 0.6261, 0.7695], ["Ti", 0.2875, 0.2814, 0.52], ["O", 0.3131, 0.7387, 0.7669], ["O", 0.5465, 0.4268, 0.7011], ["O", 0.458, 0.1959, 0.7598]]}, "definitions": "The barrier for holes is the channel's valence edge less the insulator's, and that for electrons is the insulator's conduction edge less the channel's. By our own rule, the glass's valence edge passes over one filled level for every 20 anions, which in oxides usually puts it 0.2 to 0.7 eV under the highest, and with nitrogen can put it further. Its conduction edge passes over up to as many empty levels that are spread over fewer than ten atoms.", "run_times": ["r²SCAN and HSE06 on the channel's crystal in our DFT code (8 atoms): 41 s on 16 vCPUs (AMD EPYC).", "melt, quench and vibrations of the glass with PET-MAD, 6 runs (105 atoms): 3,037 to 3,179 s each on 4 vCPUs (AMD EPYC).", "r²SCAN relaxation of the glass in our DFT code, 6 runs (105 atoms): 158 to 1,038 s each on 16 vCPUs (AMD EPYC, Intel Xeon).", "levels of the glass in our DFT code, once with HSE06 and twice with dielectric-dependent PBE0, 6 runs (105 atoms): 430 to 1,844 s each on 16 vCPUs (AMD EPYC, Intel Xeon).", "melt and quench of the insulator on the channel with PET-MAD, 10 runs (230 atoms): 1,065 to 1,480 s each on 16 vCPUs (AMD EPYC).", "r²SCAN relaxation of the stack in our DFT code, 10 runs (230 atoms): 294 to 500 s each on 16 vCPUs (AMD EPYC, Intel Xeon)."]}